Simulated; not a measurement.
{"material": "amorphous Ge₂₆In₁₉Se₅₅", "family": "selector and phase-change alloys", "design": {"base": "Se", "second": "Ge", "second_percent": 26, "third": "In", "third_percent": 19, "fourth": null, "fourth_percent": 0}, "nominal_atomic_percent": {"Ge": 26.0, "In": 19.0, "Se": 55.0}, "method": "One cell of this glass, which learned potentials quenched from the melt and DFT then relaxed. One cell's values scatter about the glass's. The melts were cooled under a load, which was chosen to bring six trial glasses near their measured densities. So fast a quench leaves more disorder than a real glass has, and the composition may really crystallise or unmix. VASP then calculated the cells in r²SCAN+rVV10 at one k-point, without spin. A cell counts as relaxed if no force is over 0.15 eV/Å. A learned potential proposes how the ions follow a strain or a field, and directions in which it slides are pinned. That can leave one cell's modulus a fifth too high. The moduli are Voigt's averages, an upper bound. Neighbours are counted within 0.4 Å of the sum of their covalent radii but not across four-membered rings, and their means are over the atoms. The mean bond length averages each kind of bond's median. The formation energy is from the elements' crystals and molecules, whose runs had their own cutoff and k-meshes, with no correction. The electrons' responses are plain r²SCAN's. The spectrum is of independent electrons on a finer mesh, with the empty bands raised by HSE06's shift. Tauc's line is fitted where α is 100,000 to 400,000 per cm. The index is at 1550 nm, from that spectrum alone. The index leaves out the defects' absorption, below the Tauc gap or under 0.25 eV in r²SCAN. A nearly gapless cell's index can be a fifth from the others'.", "check_against_measurements": {"summary": "Against measurements on chalcogenide films and glasses, this method's mean error, and its root-mean-square error in a change, were: density 3% low and 4% (32 cases, and 1 with no value); Young's modulus 14% low and 20% (32 cases); index 7% high and 11% (18 cases); dielectric constant κ 4% high and 24% (8 cases, and 2 with no value); Tauc gap 22% low and 29% (27 cases). Over amorphous materials of all sorts, they were 1% high and 2% for 50 bond lengths, and 1% high and 13% for 53 coordination numbers. Between like materials the Tauc gap did no better than predicting no change. There were too few cases to judge dielectric constant κ. No formation energy or thermal conductivity was compared.", "properties": {"density": {"bar": "met", "least_change_taken_as_resolved": "10%"}, "Young's modulus": {"bar": "missed, with an error in a change of 20%, against a bar of 13% and 44% for predicting no change", "least_change_taken_as_resolved": "22%"}, "refractive index": {"bar": "missed, with an error in a change of 11%, against a bar of 3.5% and 22% for predicting no change", "least_change_taken_as_resolved": "13%"}, "mean bond length": {"bar": "missed, with an error in a change of 2.7% among films, against a bar of 2% and 22% for predicting no change", "least_change_taken_as_resolved": "4%"}, "mean coordination number": {"bar": "missed, with an error in a change of 13% (15% among films), against a bar of 10% and 69% for predicting no change", "least_change_taken_as_resolved": "17%"}}, "failed": {"Tauc gap, between like materials": "an error in a change of 29%, against a bar of 9% and 24% for predicting no change"}}, "atoms_in_the_cell": {"Ge": 25, "In": 18, "Se": 53}, "density_g_per_cm3": 5.212, "youngs_modulus_gpa": 36.669, "mean_coordination": 3.354, "mean_bond_length_angstrom": 2.621, "formation_energy_ev_per_atom": -0.345, "static_dielectric_constant": 19.631, "refractive_index": 3.149, "tauc_gap_ev": 1.082, "bulk_modulus_gpa": 27.87, "shear_modulus_gpa": 14.316, "electronic_dielectric_constant": 9.29, "hse06_gap_between_levels_at_gamma_ev": 1.333, "failures": [], "structure_from_the_learned_potential": {"cubic_cell_side_angstrom": 13.677, "positions_angstrom": {"Ge": [[2.425, 5.448, 5.99], [13.468, 11.208, 9.141], [8.286, 13.431, 8.398], [11.728, 4.226, 11.785], [3.992, 5.979, 3.638], [8.144, 13.066, 11.122], [10.189, 2.068, 3.502], [13.201, 9.865, 3.967], [11.967, 3.429, 0.455], [10.588, 10.247, 0.971], [2.817, 6.257, 9.945], [8.158, 12.51, 2.766], [9.278, 6.556, 10.1], [6.121, 5.005, 9.028], [0.36, 10.594, 0.526], [11.763, 12.798, 11.453], [5.038, 1.188, 8.194], [2.041, 1.251, 4.431], [13.126, 6.856, 10.052], [1.997, 9.968, 11.416], [1.981, 12.998, 6.123], [0.619, 3.013, 2.734], [10.4, 2.877, 10.051], [1.734, 3.635, 13.183], [7.535, 12.615, 0.331]], "In": [[4.044, 2.633, 12.245], [7.982, 3.483, 5.994], [7.844, 5.815, 2.637], [1.973, 9.14, 4.748], [6.136, 9.079, 2.632], [4.693, 10.792, 13.312], [4.248, 12.217, 3.101], [1.349, 6.528, 0.303], [3.696, 12.434, 10.023], [6.912, 5.372, 13.039], [11.643, 0.267, 6.924], [13.616, 3.701, 8.081], [12.771, 12.419, 3.238], [5.907, 8.643, 10.051], [9.905, 10.119, 8.76], [7.234, 7.771, 5.987], [5.113, 2.569, 2.344], [12.837, 6.769, 6.109]], "Se": [[11.48, 8.699, 5.135], [9.294, 1.854, 7.63], [13.505, 9.429, 12.046], [13.549, 11.878, 6.637], [5.415, 1.063, 10.541], [2.692, 0.478, 8.28], [7.226, 10.152, 0.358], [2.373, 12.179, 12.28], [1.805, 7.036, 3.142], [8.084, 5.757, 7.344], [4.529, 5.115, 11.448], [10.121, 11.251, 3.244], [8.359, 4.281, 10.687], [5.509, 6.696, 1.373], [12.204, 1.058, 4.466], [2.148, 10.238, 9.06], [3.657, 8.496, 12.18], [10.132, 4.156, 4.539], [0.215, 4.398, 5.414], [2.867, 3.91, 1.967], [4.592, 7.161, 8.401], [3.602, 9.966, 1.959], [12.083, 12.282, 0.421], [0.178, 1.89, 0.295], [0.28, 4.167, 10.967], [1.654, 13.275, 2.652], [8.274, 0.842, 4.147], [12.784, 4.964, 2.034], [6.604, 11.36, 4.154], [12.643, 8.891, 1.78], [4.538, 0.923, 4.304], [9.823, 11.136, 11.212], [11.31, 6.606, 11.824], [7.64, 7.653, 11.684], [11.773, 5.575, 8.253], [8.475, 8.075, 3.729], [7.5, 9.538, 7.928], [9.771, 12.086, 6.952], [9.237, 5.504, 0.58], [10.266, 1.872, 1.185], [5.197, 13.269, 0.669], [12.254, 9.077, 8.652], [1.517, 7.596, 6.928], [3.444, 11.142, 5.733], [12.91, 1.348, 8.861], [5.415, 3.201, 7.097], [6.21, 13.093, 7.209], [4.877, 8.113, 4.913], [10.052, 1.035, 11.704], [5.849, 11.166, 10.734], [6.302, 2.782, 0.047], [2.503, 4.293, 8.273], [6.357, 4.227, 4.035]]}}, "structure_relaxed_by_dft": {"cubic_cell_side_angstrom": 13.699, "positions_angstrom": {"Ge": [[2.487, 5.434, 6.361], [13.471, 11.33, 9.133], [8.204, 13.441, 8.434], [11.996, 4.228, 12.011], [3.982, 5.737, 4.134], [8.134, 13.184, 11.107], [10.177, 1.98, 3.636], [13.273, 9.717, 4.003], [11.093, 4.141, 0.665], [10.624, 10.027, 1.026], [2.811, 6.505, 10.014], [8.164, 12.457, 2.911], [9.384, 6.687, 10.15], [6.164, 4.82, 8.912], [0.374, 10.738, 0.53], [11.775, 12.805, 11.596], [4.972, 1.288, 7.892], [1.769, 1.219, 4.205], [13.138, 7.13, 10.034], [2.076, 10.156, 11.356], [1.872, 13.077, 6.026], [0.153, 2.559, 2.058], [10.688, 2.896, 10.08], [1.747, 2.977, 12.854], [7.628, 12.881, 0.488]], "In": [[4.222, 2.903, 11.841], [7.845, 3.363, 5.858], [7.687, 5.726, 2.718], [2.001, 9.006, 4.9], [6.131, 9.079, 2.528], [4.788, 10.979, 13.264], [4.126, 12.189, 3.191], [2.334, 6.861, 0.455], [3.78, 12.577, 9.888], [7.023, 5.49, 12.892], [11.506, 0.447, 7.057], [13.683, 3.693, 8.093], [12.625, 12.259, 3.423], [5.997, 8.729, 10.07], [9.898, 10.133, 8.892], [7.107, 7.761, 6.118], [4.841, 2.339, 1.963], [12.926, 6.569, 6.118]], "Se": [[11.534, 8.324, 4.919], [9.135, 1.922, 7.809], [0.002, 9.426, 12.093], [13.474, 12.032, 6.677], [5.493, 1.256, 10.226], [2.653, 0.58, 8.15], [7.289, 10.375, 0.377], [2.493, 12.372, 12.223], [1.901, 6.759, 3.429], [8.011, 5.632, 7.324], [4.348, 5.469, 11.73], [10.074, 11.032, 3.324], [8.534, 4.439, 10.811], [5.631, 6.654, 1.292], [12.243, 1.019, 4.552], [2.185, 10.4, 8.998], [3.847, 8.703, 11.993], [10.193, 4.036, 4.748], [0.42, 4.228, 5.525], [2.525, 3.65, 1.438], [4.787, 7.013, 8.469], [3.6, 9.963, 1.777], [11.9, 12.216, 0.527], [13.562, 1.67, 13.321], [0.639, 5.011, 12.139], [1.498, 13.071, 2.584], [8.514, 0.522, 4.551], [12.78, 4.821, 2.137], [6.503, 11.246, 4.178], [12.884, 8.849, 1.74], [4.292, 0.997, 4.238], [9.733, 11.17, 11.311], [11.371, 6.724, 11.781], [7.779, 7.858, 11.757], [11.857, 5.556, 8.366], [8.358, 7.966, 3.833], [7.475, 9.639, 7.937], [9.81, 12.105, 7.084], [9.37, 5.836, 0.725], [10.294, 1.911, 1.285], [5.207, 13.41, 0.875], [12.277, 9.133, 8.564], [1.463, 7.571, 7.145], [3.361, 11.189, 5.752], [12.944, 1.398, 9.047], [5.26, 3.33, 6.785], [6.179, 13.155, 7.071], [4.771, 8.006, 4.894], [10.158, 1.062, 11.723], [5.941, 11.35, 10.696], [6.313, 2.892, 13.478], [2.479, 4.302, 8.684], [6.954, 3.369, 3.324]]}}, "run_times": ["melt and quench on a learned NEP in LAMMPS, and an anneal on PET-MAD-S 1.6, 6 runs (96 to 104 atoms): 1,076 to 1,614 s each on 4 vCPUs (AMD EPYC).", "r²SCAN+rVV10 relaxation in VASP, 6 runs (96 to 104 atoms): 539 to 1,542 s each on 16 vCPUs (AMD EPYC).", "r²SCAN response to a field in VASP, 4 runs (96 to 104 atoms): 1,726 to 3,293 s each on 16 vCPUs (AMD EPYC, Intel Xeon).", "r²SCAN+rVV10 force constants in VASP, 4 runs (96 to 104 atoms): 478 to 898 s each on 16 vCPUs (AMD EPYC, Intel Xeon).", "r²SCAN+rVV10 elastic constants in VASP, 6 runs (96 to 104 atoms): 690 to 1,358 s each on 16 vCPUs (AMD EPYC, Intel Xeon).", "HSE06 levels in VASP, 4 runs (96 to 104 atoms): 126 to 795 s each on 16 vCPUs (AMD EPYC, Intel Xeon).", "r²SCAN optical spectrum in VASP, 4 runs (96 to 104 atoms): 438 to 585 s each on 16 vCPUs (AMD EPYC, Intel Xeon)."]}